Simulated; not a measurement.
{"material": "amorphous SiO₂/largely crystalline HfO₂ with an oxide layer of 50% Li and 50% Nb", "family": "dipole layers between amorphous silica and largely crystalline hafnia", "design": {"dopant": "Li", "codopant": "Nb", "share": 50}, "added_cations_1e14_per_cm2": {"Li": 3.63, "Nb": 3.63}, "method": "Learned potentials made this structure. NEP89 quenched the two films, and PET-MAD relaxed them, and then, with every mass set to 25 u, melted the middle of the stack at 5000 K, held it at 3200 K for 4.5 ps, cooled it to 1400 K in 9 ps and then to 100 K, and relaxed it. r²SCAN at 500 eV (PAW, Γ point, dipole correction) then relaxed it for up to 12 steps, towards 0.12 eV/Å. Atoms tagged 0 stayed where the potentials put them, and those tagged 2 moved as one body. The undoped stacks' and crystalline oxides' values were calculated beforehand in the DFT code, with the same PAW files. A threshold shift is the vacuum step of a blank, which is the same stack with a layer of HfO₂, less this stack's.", "check_against_measurements": "This method missed its check: for six elements, differences between mean shifts were 0.32 V off, where 0.25 was allowed and predicting no change gives 0.44. That supports a large change's direction, and not its size. The other quantities are unchecked. No measured shift was compared for Li. No measured shift was compared for Nb.", "limits": "There is no silicon channel, gate metal or fixed charge, and the layer was put at the interface by hand. The potentials have no explicit long-range electrostatics. PET-MAD's energies favour large dipoles more than r²SCAN's do, so it probably exaggerates differences between layers. The slab's free faces can set its gap. The melt's height is fixed by an assumed volume for each oxide, which the added thickness mostly repeats.", "note": "This is one small glass. Its step scatters from glass to glass by 0.6 to 1.2 V, depending on the layer, so only the mean of many is a prediction. A state's shares are as the DFT code divides it among the atoms, and another division would give other shares.", "zero_of_the_shifts": "The blank only adds HfO₂ to HfO₂, which should shift nothing, yet its vacuum step lies 0.26 ± 0.05 V from that of the stack with no layer, for an unknown cause. So the zero of these shifts is unsure by about that much, and those from the blank were mostly more negative than the measured ones.", "threshold_shift_of_all_cells_V": {"mean": -0.575, "standard_error": 0.079, "cells": 125, "mean_from_the_stack_with_no_layer": -0.315}, "r2SCAN": {"vacuum_step_hafnia_less_silica_eV": -0.919, "slab_gap_eV": 3.657, "highest_filled_state_shares": {"O": 0.95, "Si": 0.0, "Hf": 0.04, "Nb": 0.01, "Li": 0.0}, "lowest_empty_state_shares": {"O": 0.34, "Si": 0.0, "Hf": 0.07, "Nb": 0.58, "Li": 0.0}, "threshold_shift_V": -0.079, "largest_force_left_eV_per_angstrom": 0.077, "dopants": {"Li": {"effective_coordination_number": 2.94, "oxygen_bond_angstrom": 1.948, "share_of_its_oxygens_on_Si": 0.42, "share_of_its_oxygens_on_Hf": 0.75}, "Nb": {"effective_coordination_number": 4.9, "oxygen_bond_angstrom": 1.944, "share_of_its_oxygens_on_Si": 0.11, "share_of_its_oxygens_on_Hf": 0.84}}, "Si_O_Si_bridges": 44, "oxygens_on_one_Si": 8, "O_O_bonds": 0}, "structure_from_the_learned_potentials": {"cell_angstrom": [10.5, 10.5, 29.0], "elements": "O O Si Si Si Si O Si O O O Si O O O O O O O O Si Si Si Si O O O O O O O Si O O O O O O Si O Si O O O Si Si Si Si O O Si Si Si O O O Si O O O O O O Si Si Si O O O O O O Hf O O O Hf O Hf O O Hf Hf O Hf O O O O Hf O Hf Hf O O O O O O O O O O O O O O O O Hf O O Hf Hf O Hf O O O O Hf Hf Hf O Hf Hf Hf Hf O O O O O O Hf O O O O Hf Hf O O Hf Nb Li Li O Nb O Nb Nb Li O O O O O O O O Li O O", "tags": "01000011111001110101001001000010001001101101101111101111101100010011000011211122222122212221112211222121211111121222211212121221121122211211212111111111111111111111", "positions_angstrom": [[1.488, 1.186, 7.091], [3.765, 1.556, 9.934], [5.208, 3.607, 6.435], [2.001, 6.512, 8.656], [0.108, 1.765, 7.785], [2.524, 10.424, 6.865], [0.309, 3.572, 11.208], [8.816, 0.177, 12.37], [3.456, 3.458, 11.625], [7.89, 10.384, 10.989], [6.462, 2.298, 12.212], [10.142, 4.735, 8.085], [2.964, 9.984, 8.384], [9.786, 9.483, 12.897], [6.626, 8.133, 10.649], [9.446, 5.33, 15.622], [0.076, 7.246, 5.291], [7.611, 7.031, 14.971], [6.92, 10.474, 6.303], [7.932, 0.65, 13.598], [5.449, 0.636, 6.637], [6.545, 5.991, 6.576], [4.166, 4.885, 11.635], [3.738, 6.014, 6.3], [5.057, 3.62, 8.051], [6.548, 3.722, 10.099], [7.717, 6.801, 5.82], [5.443, 2.107, 5.958], [2.614, 6.814, 5.467], [1.752, 9.341, 5.933], [2.412, 7.201, 10.01], [5.653, 4.68, 9.114], [9.348, 0.839, 7.276], [1.266, 7.563, 7.659], [9.449, 6.827, 13.207], [9.539, 5.99, 7.264], [3.376, 6.123, 7.885], [4.02, 8.008, 11.913], [9.589, 4.592, 10.901], [9.103, 8.836, 6.406], [5.377, 8.794, 11.524], [0.253, 1.646, 9.385], [10.342, 3.314, 7.305], [9.678, 1.398, 11.792], [6.768, 3.805, 11.743], [9.23, 7.217, 6.22], [3.323, 1.892, 11.453], [9.199, 6.73, 14.825], [4.559, 5.336, 10.112], [9.155, 4.393, 9.335], [0.39, 1.992, 10.967], [4.172, 0.146, 9.262], [2.609, 7.261, 11.606], [8.298, 4.326, 11.873], [10.256, 6.024, 11.015], [1.176, 7.849, 12.077], [10.102, 7.416, 11.845], [7.96, 9.428, 8.5], [1.771, 1.399, 11.56], [9.266, 8.237, 10.654], [6.523, 4.466, 6.009], [3.907, 4.44, 5.872], [3.986, 0.092, 6.117], [7.938, 8.984, 10.113], [1.427, 7.761, 6.043], [8.323, 10.082, 7.074], [5.627, 4.796, 12.377], [2.99, 5.812, 12.235], [5.176, 6.732, 6.109], [1.083, 5.178, 8.696], [6.45, 5.825, 8.227], [5.37, 0.556, 8.256], [7.278, 2.029, 19.535], [5.814, 0.589, 20.15], [7.506, 4.406, 21.887], [7.505, 9.091, 16.929], [5.858, 0.839, 13.64], [0.652, 0.781, 18.059], [7.507, 8.187, 23.266], [0.511, 6.94, 21.684], [4.006, 4.411, 21.896], [5.757, 5.522, 22.17], [4.005, 8.19, 23.271], [8.326, 8.624, 19.447], [5.757, 0.278, 22.178], [0.507, 4.41, 21.896], [9.256, 1.641, 23.658], [5.474, 2.849, 18.987], [2.256, 1.646, 23.666], [4.006, 2.942, 23.29], [5.757, 1.643, 23.656], [0.569, 6.99, 19.549], [8.982, 9.895, 18.067], [4.129, 0.18, 18.002], [2.257, 9.338, 23.702], [2.256, 4.09, 23.709], [9.687, 0.105, 16.099], [5.899, 9.514, 12.846], [9.253, 4.086, 23.708], [0.509, 9.664, 21.886], [3.999, 1.692, 21.703], [2.462, 8.12, 19.682], [2.255, 6.895, 23.649], [5.721, 5.764, 20.105], [7.505, 1.688, 21.701], [7.987, 6.172, 17.677], [1.866, 10.167, 16.295], [5.714, 7.592, 18.438], [9.245, 0.902, 19.902], [4.13, 1.52, 19.548], [0.108, 3.555, 18.763], [3.994, 6.94, 21.685], [0.276, 9.568, 14.697], [0.508, 8.188, 23.27], [5.759, 9.334, 23.698], [2.257, 0.284, 22.183], [7.507, 9.661, 21.879], [2.244, 0.443, 20.039], [10.131, 7.878, 15.472], [4.005, 9.665, 21.886], [5.931, 10.375, 16.815], [0.506, 2.941, 23.29], [2.104, 9.624, 18.335], [9.258, 6.891, 23.638], [0.608, 1.876, 19.676], [9.256, 5.522, 22.17], [2.256, 5.528, 22.174], [4.051, 6.812, 19.376], [6.46, 1.249, 15.531], [5.76, 4.088, 23.708], [9.314, 5.974, 20.036], [9.569, 2.9, 16.378], [5.755, 6.894, 23.636], [0.508, 1.693, 21.703], [7.506, 2.939, 23.286], [2.114, 5.639, 20.019], [0.258, 8.708, 18.462], [9.255, 9.331, 23.696], [2.21, 8.878, 14.136], [7.473, 6.889, 19.537], [9.258, 0.278, 22.179], [8.02, 3.648, 18.491], [7.505, 6.934, 21.682], [0.678, 1.684, 16.175], [2.037, 4.376, 18.197], [2.426, 0.496, 13.411], [6.742, 1.476, 10.416], [4.314, 0.149, 15.135], [6.494, 7.071, 16.493], [5.643, 5.552, 16.351], [9.329, 4.503, 17.424], [3.363, 9.081, 15.562], [8.332, 1.403, 15.396], [4.82, 9.826, 10.419], [4.036, 1.127, 12.652], [0.572, 5.73, 17.866], [2.505, 2.924, 19.398], [3.048, 8.144, 17.201], [1.94, 3.27, 16.701], [5.273, 8.497, 15.852], [0.905, 1.06, 14.345], [5.498, 4.419, 17.931], [7.41, 0.815, 18.004], [3.67, 5.304, 18.072]]}, "structure_after_r2SCAN": {"cell_angstrom": [10.5, 10.5, 29.0], "elements": "O O Si Si Si Si O Si O O O Si O O O O O O O O Si Si Si Si O O O O O O O Si O O O O O O Si O Si O O O Si Si Si Si O O Si Si Si O O O Si O O O O O O Si Si Si O O O O O O Hf O O O Hf O Hf O O Hf Hf O Hf O O O O Hf O Hf Hf O O O O O O O O O O O O O O O O Hf O O Hf Hf O Hf O O O O Hf Hf Hf O Hf Hf Hf Hf O O O O O O Hf O O O O Hf Hf O O Hf Nb Li Li O Nb O Nb Nb Li O O O O O O O O Li O O", "tags": "01000011111001110101001001000010001001101101101111101111101100010011000011211122222122212221112211222121211111121222211212121221121122211211212111111111111111111111", "positions_angstrom": [[1.488, 1.186, 7.091], [3.716, 1.545, 9.914], [5.208, 3.607, 6.435], [2.001, 6.512, 8.656], [0.108, 1.765, 7.785], [2.524, 10.424, 6.865], [0.315, 3.693, 11.172], [8.819, 0.343, 12.37], [3.402, 3.512, 11.52], [7.903, 10.468, 10.995], [6.48, 2.357, 12.232], [10.142, 4.735, 8.085], [2.964, 9.984, 8.384], [9.94, 9.812, 12.91], [6.682, 8.193, 10.696], [9.408, 5.8, 15.691], [0.076, 7.246, 5.291], [7.602, 7.522, 14.98], [6.92, 10.474, 6.303], [7.89, 0.711, 13.606], [5.449, 0.636, 6.637], [6.545, 5.991, 6.576], [4.144, 4.915, 11.606], [3.738, 6.014, 6.3], [5.057, 3.62, 8.051], [6.542, 3.735, 10.11], [7.717, 6.801, 5.82], [5.443, 2.107, 5.958], [2.614, 6.814, 5.467], [1.752, 9.341, 5.933], [2.389, 7.206, 10.013], [5.653, 4.68, 9.114], [9.348, 0.839, 7.276], [1.266, 7.563, 7.659], [9.442, 7.102, 13.235], [9.539, 5.99, 7.264], [3.376, 6.123, 7.885], [4.052, 8.025, 11.87], [9.567, 4.684, 10.904], [9.103, 8.836, 6.406], [5.402, 8.841, 11.535], [0.209, 1.689, 9.387], [10.342, 3.314, 7.305], [9.557, 1.637, 11.766], [6.76, 3.86, 11.752], [9.23, 7.217, 6.22], [3.254, 1.932, 11.412], [9.182, 7.172, 14.847], [4.571, 5.376, 10.097], [9.139, 4.463, 9.34], [0.342, 2.106, 10.955], [4.172, 0.146, 9.262], [2.627, 7.303, 11.604], [8.273, 4.433, 11.875], [10.218, 6.12, 11.054], [1.221, 7.928, 12.099], [10.146, 7.527, 11.851], [7.96, 9.428, 8.5], [1.702, 1.49, 11.54], [9.339, 8.386, 10.682], [6.523, 4.466, 6.009], [3.907, 4.44, 5.872], [3.986, 0.092, 6.117], [7.972, 9.062, 10.134], [1.427, 7.761, 6.043], [8.323, 10.082, 7.074], [5.591, 4.826, 12.376], [2.993, 5.853, 12.235], [5.176, 6.732, 6.109], [1.083, 5.178, 8.696], [6.45, 5.825, 8.227], [5.37, 0.556, 8.256], [7.244, 2.535, 19.572], [5.777, 1.122, 20.185], [7.464, 4.985, 21.932], [7.549, 9.554, 17.011], [5.819, 0.917, 13.641], [0.648, 1.289, 18.095], [7.464, 8.766, 23.311], [0.469, 7.52, 21.729], [3.964, 4.991, 21.941], [5.715, 6.102, 22.215], [3.962, 8.769, 23.317], [8.351, 9.165, 19.536], [5.714, 0.858, 22.224], [0.464, 4.99, 21.941], [9.214, 2.22, 23.704], [5.443, 3.356, 19.007], [2.213, 2.225, 23.711], [3.964, 3.521, 23.335], [5.714, 2.222, 23.701], [0.525, 7.506, 19.6], [9.011, 10.392, 18.134], [4.081, 0.702, 18.067], [2.214, 9.918, 23.748], [2.214, 4.67, 23.754], [9.71, 0.545, 16.109], [5.852, 9.588, 12.865], [9.21, 4.666, 23.753], [0.467, 10.244, 21.931], [3.956, 2.272, 21.748], [2.396, 8.672, 19.814], [2.213, 7.475, 23.694], [5.661, 6.353, 20.128], [7.463, 2.268, 21.746], [7.986, 6.715, 17.738], [1.86, 10.483, 16.363], [5.741, 8.187, 18.476], [9.22, 1.435, 19.941], [4.092, 2.065, 19.597], [0.054, 4.076, 18.825], [3.952, 7.52, 21.731], [0.38, 9.978, 14.722], [0.466, 8.768, 23.316], [5.716, 9.913, 23.743], [2.214, 0.863, 22.229], [7.464, 10.24, 21.925], [2.205, 0.99, 20.089], [10.098, 8.338, 15.461], [3.962, 10.245, 21.931], [5.938, 10.788, 16.989], [0.464, 3.52, 23.336], [2.106, 10.125, 18.438], [9.215, 7.47, 23.683], [0.582, 2.405, 19.716], [9.214, 6.101, 22.215], [2.214, 6.108, 22.22], [3.996, 7.398, 19.335], [6.389, 1.456, 15.517], [5.717, 4.667, 23.754], [9.272, 6.499, 20.086], [9.489, 3.39, 16.452], [5.712, 7.473, 23.682], [0.466, 2.272, 21.748], [7.464, 3.518, 23.332], [2.078, 6.189, 20.042], [0.258, 9.206, 18.481], [9.213, 9.911, 23.741], [2.205, 8.936, 14.335], [7.434, 7.451, 19.596], [9.216, 0.857, 22.224], [7.946, 4.178, 18.537], [7.462, 7.514, 21.727], [0.555, 2.187, 16.232], [2.002, 4.903, 18.221], [2.783, 1.372, 14.046], [6.734, 1.544, 10.433], [4.129, 0.508, 15.076], [6.534, 7.57, 16.536], [5.655, 6.062, 16.423], [9.28, 5.008, 17.49], [3.34, 9.407, 15.685], [8.246, 1.543, 15.306], [4.864, 9.864, 10.417], [4.032, 1.275, 12.633], [0.542, 6.243, 17.901], [2.463, 3.458, 19.438], [3.176, 8.571, 17.459], [1.876, 3.755, 16.756], [5.293, 9.0, 15.93], [0.99, 1.52, 14.449], [5.475, 4.942, 17.992], [7.406, 1.311, 18.044], [3.635, 5.806, 18.098]]}, "run_times": ["melt and quench of 2 cells with the learned potential PET-MAD, 64 runs (164 atoms): 2,127 to 5,883 s each on 4 vCPUs (AMD EPYC, Intel Xeon).", "r²SCAN relaxation, 125 runs (164 atoms): 100 to 627 s each on 16 vCPUs (AMD EPYC, Intel Xeon).", "HSE06 single point, 4 runs (164 atoms): 667 to 823 s each on 16 vCPUs (AMD EPYC, Intel Xeon)."]}